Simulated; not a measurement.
{"formula": "RbBeCrTe3", "space_group": "Cmcm", "property": "magnetic ground state among collinear orders", "method": {"name": "r²SCAN+rVV10", "program": "dft", "known_error": "On metals of V to Ni other than oxides and halides in our tests, it told rightly whether a magnet has a net moment or is an antiferromagnet in 82 of 96, made strong magnets' net moments 14% too large on average, and gave moments to 13 of 22 that have no magnetic order. Its competing phases and elements may have used any of our builds. Put on one zero, their energies agreed within 0.13 meV per atom in nine of ten, but about one magnetic run in fifty ended in another state."}, "notes": ["The moments are spins alone, and a site's is that within a sphere whose radius is about 0.4 of its atom's shortest bond.", "A label such as Te1 counts that element's sites, in the structure's order.", "The values with spin–orbit coupling rest on a further run, with no atom moved and the spins started along c. All the others leave it out.", "The polarisation is averaged over about 0.1 eV.", "Moments that are too large can reverse the polarisation's sign, as they do in iron.", "In our tests, without rVV10, r²SCAN made most magnetic metals' net moments too large, a few by over half. A weak moment can be several times too large, and even a large one may not be real."], "caution": "Some of these results are doubtful; see the notes after them.", "values": {"magnetic_order": "ferromagnetic", "kind_of_order_is_decided_in_this_method": false, "net_moment_μB_per_formula_unit": 3.01, "magnetisation_T": 0.2, "site_moments_μB": {"Cr": 3.24, "Te1": -0.07, "Te2": -0.08}, "spin_polarisation_at_fermi_level_percent": 77, "with_spin_orbit": {"sizes_of_spin_moments_μB": {"Cr": 3.28}, "net_spin_moment_μB_per_formula_unit": 3.07}, "without_it_on_the_same_k_points": {"sizes_of_spin_moments_μB": {"Cr": 3.25}, "net_spin_moment_μB_per_formula_unit": 3.03}, "list_of_orders": [{"order": "parallel spins", "energy_meV_per_magnetic_atom": 0}, {"order": "spins opposed in none of the Cr–Cr pairs at 4.02 Å, none at 5.36 Å and all at 8.22 Å", "energy_meV_per_magnetic_atom": 0.6}, {"order": "spins opposed in none of the Cr–Cr pairs at 4.02 Å, all at 5.36 Å and none at 8.22 Å", "energy_meV_per_magnetic_atom": 9.0}, {"order": "spins opposed in none of the Cr–Cr pairs at 4.02 Å, all at 5.36 Å and all at 8.22 Å", "energy_meV_per_magnetic_atom": 9.2}]}, "structure": {"cell": {"a": 4.02, "b": 15.944, "c": 10.725}, "sites": [["Rb", "4c", 0, 0.2536, 0.25], ["Be", "4c", 0, 0.5379, 0.25], ["Cr", "4a", 0, 0, 0], ["Te", "4c", 0, 0.9446, 0.25], ["Te", "8f", 0, 0.3859, 0.5529]], "relaxed_in": "r²SCAN+rVV10", "starting_structure": "a calculated one from the Open Quantum Materials Database"}, "ground_state": {"method": "r²SCAN+rVV10", "program": "dft", "energy_above_hull_meV_per_atom": 14}, "notes_on_the_results": {"notes": ["By their coarse meshes of k-points, the list's energies can be several meV off.", "The magnetic order is undecided, since the lowest states are too close to rank with confidence. One of them has opposed spins and no net moment, and the values are for another. The pairs that Te bridges at over 140° are Cr–Te–Cr at 5.36 Å (144°).", "This is the lowest state found from nine collinear starts. The list's distances and energies, per Cr, are from rougher runs with fewer k-points, on the structure relaxed from parallel spins. With the full k-points, and relaxed only where that promised a gain, the best other state lies 0.8 meV per Cr higher. The list leaves out further states, from +14.7 up.", "It isn't a half-metal: the minority spin has a gap of 1.63 eV, but the Fermi level lies 0.07 eV below it."]}}